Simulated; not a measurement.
{"formula": "BaPdF4", "space_group": "I4/mcm", "property": "effective masses", "method": {"name": "r²SCAN without spin–orbit coupling or phonons, as the bare bands' conductivity masses, averaged over each edge's carriers at 300 K", "program": "The DFT code and BoltzTraP2 26.3.1"}, "notes": ["A carrier's mass is the harmonic mean over directions.", "The distance to the next band is the least at one k-point, among the states within 0.1 eV of the edge.", "Coordinates of k are in the reciprocal axes of the conventional cell.", "The remaining notes are on the crystal's structure and ground state.", "In our tests on compounds of Rh, Ir, Pd, Pt or Au with oxygen or a halogen, the gap in r²SCAN was typically 30 to 50% narrower than HSE06's, which may itself be too wide."], "caution": "Some of these results are doubtful; see the notes after them.", "values": {"electron_mass_mₑ": 2.2, "electron_masses_by_direction_mₑ": {"in the ab plane": 2.9, "along c": 1.4}, "electron_density_of_states_mass_mₑ": 3.4, "effective_density_of_conduction_states_at_300_K_per_cm3": 1.6e+20, "conduction_bottom_at": "zone-boundary point k = (0.5, 0.5, 0)", "distance_to_the_next_conduction_band_eV": 0.24, "hole_mass_mₑ": 13, "hole_masses_by_direction_mₑ": {"in the ab plane": 9.6, "along c": 34}, "hole_density_of_states_mass_mₑ": 16, "effective_density_of_valence_states_at_300_K_per_cm3": 1.7e+21, "valence_top_at": "zone-boundary point k = (0.5, 0.5, 0)", "distance_to_the_next_valence_band_eV": 0.0}, "structure": {"cell": {"a": 6.182, "c": 10.875}, "sites": [["Ba", "4a", 0, 0, 0.25], ["Pd", "4d", 0, 0.5, 0], ["F", "16l", 0.1611, 0.6611, 0.128]], "relaxed_in": "r²SCAN", "starting_structure": "a calculated one from the Materials Project"}, "ground_state": {"method": "r²SCAN", "program": "dft", "energy_above_hull_meV_per_atom": 0, "magnetic_order": "none"}, "notes_on_the_results": {"notes": ["The gap of these bands, 1.89 eV, is well under HSE06's with spin–orbit coupling, 3.73, so their edges may be other states than the real ones, or have other shapes."], "on_the_method": {"known_error": "We have no test on bands as narrow as its holes', whose masses depend strongly on the functional, and whose real carriers often hop as small polarons."}}, "run_times": {"this_property": ["r²SCAN single point with band energies (12 atoms, 75 k-points, bands at 30 k-points): 8 s on 4 vCPUs (AMD EPYC).", "r²SCAN single point with band energies, 4 runs (12 atoms, 75 k-points): from 5 s (bands at 104 k-points) to 10 s (bands at 320 k-points) on 16 vCPUs (AMD EPYC), summing to 33 s.", "BoltzTraP2, band interpolation and Boltzmann transport (12 atoms, 9 bands, 279 irreducible k-points): 8 s on 4 vCPUs (Intel Xeon).", "Together these used 9.9 vCPU-minutes."]}}